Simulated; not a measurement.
{"formula": "LiMg2InSe4", "space_group": "Pmn2_1", "property": "point defect", "of": {"defect": "Mn on Mg's site"}, "method": {"name": "HSE06 supercell at one k-point, with the atoms held where r²SCAN+rVV10 left them after a search in PBEsol, and corrected for its size", "program": "VASP 6.6.1, with our DFT code for the band gap and the permittivities, and pydefect 0.10.1 for the correction", "known_error": "Twelve levels of V to Ni in five semiconductors, none an oxide or halide, lay 0.2 eV too near the valence band on average and up to 0.75."}, "notes": ["Charges from +3 to −1 were calculated, in a supercell of 48 atoms whose images lie 9.9 Å apart. There, at one mean-value k-point, away from Γ, VASP relaxed 25 defect structures with PBEsol, and then, with r²SCAN+rVV10, the best at each charge that the defect held. A relaxation stops, often at its first step in the second functional, once it is predicted to gain under 4 meV more in the first or 8 meV in the second, and that gain is counted. One that runs out of steps may have up to 50 meV left. The size correction (after Kumagai and Oba) uses a static permittivity of 7.0 to 7.6 by axis.", "VASP then ran HSE06 on four of the defect's structures and on the perfect cell, with the atoms held. Those are the states that were stable in r²SCAN or might become so, with any other spin that lay lowest in PBEsol but that neither of the two could hold, and the hybrid hasn't tested any other charge. The valence-band top is the perfect cell's highest level, moved by r²SCAN's step from its k-point to the true top, and the gap of 3.1 eV is HSE06's by our DFT code.", "Where Mn has a partly filled d or f shell, its levels are less sure, since its structures and spins come from semilocal functionals, and a hybrid too can misplace such a shell.", "Only the nearest neighbours are listed, so longer bonds may be left out.", "The remaining notes are on the crystal's structure and ground state.", "The gap in r²SCAN+rVV10 is typically 20 to 30% too narrow, by our tests."], "caution": "Some of these results are doubtful; see the notes after them.", "values": {"host_band_gap_eV": 3.11, "stable_charges": [1, 0], "transition_levels": [{"charges": "+1/0", "above_valence_band_eV": 0.02, "below_conduction_band_eV": 3.09}]}, "structure": {"cell": {"a": 8.431, "b": 7.248, "c": 6.813}, "sites": [["Li", "2a", 0, 0.1624, 0], ["Mg", "4b", 0.2486, 0.3324, 0.4988], ["In", "2a", 0, 0.8309, 0.4977], ["Se", "2a", 0, 0.1668, 0.6269], ["Se", "2a", 0, 0.8313, 0.1171], ["Se", "4b", 0.246, 0.3326, 0.1211]], "relaxed_in": "r²SCAN+rVV10", "starting_structure": "a calculated one from the Alexandria database"}, "ground_state": {"method": "r²SCAN+rVV10", "program": "our DFT code", "energy_above_hull_meV_per_atom": 13, "magnetic_order": "none"}, "notes_on_the_results": {"notes": ["As the Fermi level rises through the gap, the defect's charge goes from +1 to 0. (+1/0) lies 0.02 eV above the valence-band top and 3.09 eV below the conduction-band bottom. No negative state was found to be stable in the gap.", "Counting from the valence-band top, the study from r²SCAN+rVV10's energies, in the same gap, has (+1/0) at 0.35 eV.", "At a charge of +1, with four unpaired electrons and 90% of the atoms' spin on one Mn, it has 4 Se at 2.47 Å, where Mg had 4 Se at 2.57 Å. At a charge of 0, with five unpaired electrons and 98% of the atoms' spin on one Mn, it has 4 Se at 2.55 Å, where Mg had 4 Se at 2.57 Å.", "The level (+1/0) lies so near the valence-band top that the charge +1 may not be stable. HSE06 often makes so wide a gap too narrow, by a few tenths of an eV or, in the widest, by over 2 eV, so levels may lie further from one edge or both than is given, and one just inside the true gap may be missed."]}, "run_times": {"this_property": ["Our DFT code, r²SCAN single point, 2 runs (16 atoms): 16 s (24 k-points) and 33 s (96 k-points) on 4 vCPUs (Intel Xeon).", "Our DFT code, r²SCAN single point with band energies (16 atoms, 24 k-points, bands at 54 k-points): 28 s on 16 vCPUs (Intel Xeon).", "Our DFT code, r²SCAN single point with band energies, 2 runs (16 atoms, bands at 4 k-points): 20 s (24 k-points) and 26 s (54 k-points) on 4 vCPUs (Intel Xeon).", "Our DFT code, HSE06 single point with band energies (16 atoms, 36 k-points, bands at 2 k-points): 3.5 min on 16 vCPUs (Intel Xeon).", "Our DFT code, r²SCAN DFPT Γ-point phonons, permittivity and Born charges with their ground state (16 atoms, 36 k-points, further k-points of its own for the field's response): 2.1 min on 16 vCPUs (Intel Xeon).", "pydefect, finite-size charge corrections, 28 runs: 2 to 3 s each on 4 vCPUs, summing to 73 s.", "Its runs, timed or not, include those on the perfect crystal, and the semilocal search for the defect's structures."]}}